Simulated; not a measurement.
{"formula": "VTe2", "space_group": "C2/m", "property": "pair of antisites", "of": {"defect": "Te and V on each other's sites", "ends_as": "another defect, in which an exchanged atom lies far from the site that it was given", "charge": 0}, "method": {"name": "r²SCAN+rVV10 supercell, relaxed in a fixed cell", "program": "dft", "known_error": "It wasn't checked against measurement; in seven tests a larger cell changed it by up to 0.34 eV, and may change it by more where the two atoms aren't neighbours or leave their sites."}, "notes": ["Two nearby atoms of unlike elements, from among Te and V, were exchanged in a ferromagnetic supercell of 48 atoms that repeats every 11.8 Å, and all atoms were relaxed in the fixed cell.", "The values leave out spin–orbit coupling.", "The remaining notes are on the crystal's structure and ground state.", "r²SCAN+rVV10 can give a metal moments that are too large, or that the real one lacks, and can choose the wrong order.", "r²SCAN's large moments on V made several metals' volumes over 5% too large in our tests."], "caution": "The crystal's structure or ground state is in some doubt; see the notes after the results.", "values": {"energy_to_exchange_two_nearby_atoms_eV": 3.89}, "structure": {"cell": {"a": 6.256, "b": 3.823, "c": 6.493, "beta": 90.73}, "sites": [["V", "2a", 0, 0, 0], ["Te", "4i", 0.3335, 0, 0.7443]], "relaxed_in": "r²SCAN+rVV10", "starting_structure": "a calculated one from the Materials Project"}, "ground_state": {"method": "r²SCAN+rVV10", "program": "dft", "energy_above_hull_meV_per_atom": 99, "magnetic_order": "ferromagnetic", "kind_of_order_is_decided_in_this_method": false}, "notes_on_the_results": {"notes": ["The cheapest pair that stays exchanged is Te–V (4.67 Å), whose exchange takes 3.89 eV.", "The exchanged V ends 1.5 Å from the site that it was given, so the energy is that of what the swap turns into, and not of a plain pair of antisites. The distances that shorten by 0.4 Å or more, to under 3.6 Å, are 1 Te–V from 3.84 to 2.68 Å, 1 Te–V from 3.67 to 2.85 Å, 1 Te–V from 3.82 to 2.86 Å, 2 V–V from 3.67 to 3.16 Å, 2 Te–V from 3.83 to 3.15 Å, 1 V–V from 3.67 to 3.26 Å and 3 more, which may include new bonds. One V atom moves by 1.5 Å.", "The exchanged atoms' moments: V +2.6 μB, against +1.6 on its own site. Each is counted in a sphere whose size follows the atom's shortest bond, so part of a change can come from that. It changes the crystal's net moment by +4.49 μB.", "The swap is set against the supercell relaxed without it, which lies 0.16 eV under the undistorted crystal. A learned potential (PET-OMat) finds the crystal itself ready to distort, as DFT does, so DFT started from the undistorted crystal. Other minima weren't looked for, and one may be lower. Also relaxed: Te–V (4.47 Å), 0.48 eV higher. That comparison is only on the relaxation's coarser k-points. Te–V (2.68 Å) and Te–V (2.73 Å) don't count, since on relaxing one of the two atoms goes back to its own site.", "The remaining notes are on the crystal's structure and ground state.", "The crystal's relaxation began in space group P-3m1 with 3 atoms in the primitive cell, and didn't keep that symmetry.", "The crystal lies 99 meV per atom above another structure of this formula, one built by analogy with a form of MnTe₂, in space group Pa-3.", "The magnetic order is undecided, since the lowest states are too close to rank with confidence."]}, "run_times": {"this_property": ["The learned potential PET-OMat, relaxations of a supercell with an antisite pair, 2 runs (48 atoms, 2 defect positions): 23 to 33 s each on 16 vCPUs.", "r²SCAN+rVV10 relaxation in a fixed cell, 7 runs (48 atoms, 16 k-points, spin-polarised): from 3.1 min (8 steps) to 10 min (15 steps) on 16 vCPUs (AMD EPYC), summing to 46 min.", "r²SCAN+rVV10 single point, 5 runs (spin-polarised): from 15 s (3 atoms, 2,000 k-points) to 3.3 min (48 atoms, 16 k-points) on 16 vCPUs, summing to 8.4 min.", "r²SCAN+rVV10 single point (3 atoms, 256 k-points, spin-polarised): 7 s on 4 vCPUs (AMD EPYC).", "r²SCAN+rVV10 single point, 2 runs (48 atoms, 5×5×5 k-mesh, spin-polarised): 4.8 to 5.0 min each on 32 vCPUs (AMD EPYC).", "Together these used 20 vCPU-hours.", "Its runs, timed or not, include those on the perfect crystal."]}}